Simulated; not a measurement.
{"formula": "Sr2SnGe", "space_group": "Amm2", "property": "relaxed structure and formation energy", "method": {"name": "r²SCAN", "program": "dft", "known_error": "On alloys and other crystals with few anions or none in our tests, it missed measured formation enthalpies by 0.05 eV per atom and volumes by 1.5% on average. Its competing phases and elements may have used any of our builds. Put on one zero, their energies agreed within 0.13 meV per atom in nine of ten, but about one magnetic run in fifty ended in another state."}, "notes": ["A learned potential took the relaxation's first steps, and DFT finished it. No distortion of lower symmetry was looked for, except any that an order of spins or orbitals brings, so the crystal may be unstable against one.", "The values with spin–orbit coupling rest on a further run, with no atom moved. All the others leave it out.", "The hull is built from a list of measured and predicted phases of these elements, in the same method. Most of those were relaxed by a learned potential and then loosely by DFT, which in a few left the potential's cell as it was.", "The states at the Fermi level are averaged over about 0.1 eV.", "A label such as Sr1 counts that element's sites, in the structure's order.", "The formation energy is relative to fcc Sr (ferromagnetic in r²SCAN, unlike the real metal; the moments lower that metal by about 8 meV per Sr atom), grey Sn and diamond Ge.", "r²SCAN puts grey tin, the reference for Sn, about 0.1 eV per atom too far below white tin, the metal (against the real difference in Mehl et al., arXiv:2010.07168). So a metal's formation energy can be about 0.1 eV too high for each Sn atom, as our fit to measured intermetallics also finds, with a wide scatter. That changes its energy above the hull only where elemental Sn is a competing phase."], "structure": {"cell": {"a": 4.356, "b": 4.982, "c": 11.752}, "sites": [["Sr", "2a", 0, 0, 0], ["Sr", "2b", 0.5, 0, 0.2734], ["Sn", "2a", 0, 0, 0.7064], ["Ge", "2b", 0.5, 0, 0.5567]], "relaxed_in": "r²SCAN", "before_relaxation": {"source": "a calculated one from the Open Quantum Materials Database", "space_group": "Amm2", "cell": {"a": 4.376, "b": 4.982, "c": 11.84}, "sites": [["Sr", "2a", 0, 0, 0], ["Sr", "2b", 0.5, 0, 0.2728], ["Sn", "2a", 0, 0, 0.7079], ["Ge", "2b", 0.5, 0, 0.5566]]}}, "values": {"formation_energy_eV_per_atom": -0.741, "energy_above_hull_meV_per_atom": 17, "cohesive_energy_eV_per_atom": 3.42, "band_gap_eV": 0.0, "states_at_fermi_level_per_eV_per_atom": 0.32, "unenhanced_sommerfeld_coefficient_mJ_per_K2_per_mol_of_atoms": 0.74, "density_g_per_cm3": 4.77, "volume_Å3_per_atom": 31.88, "magnetic_order": "none", "formation_energy_with_spin_orbit_eV_per_atom": -0.742, "band_gap_with_spin_orbit_eV": 0.0, "states_at_fermi_level_with_spin_orbit_per_eV_per_atom": 0.32, "dimensions_of_bonding": 3, "is_polar": true, "nearest_neighbours_Å": {"Sn–Ge": 2.8, "Sr–Ge": 3.33}, "neighbours": {"Sr1": "4 Ge at 3.38 Å, 3 Sn (1 at 3.45 and 2 at 3.48 Å) and 8 Sr (2 at 3.88, 4 at 4.25 and 2 at 4.36 Å)", "Sr2": "3 Ge (1 at 3.33 and 2 at 3.56 Å), 4 Sn at 3.40 Å and 8 Sr (2 at 3.88, 4 at 4.25 and 2 at 4.36 Å)", "Sn": "2 Ge at 2.80 Å (102° apart) and 7 Sr (4 at 3.40, 1 at 3.45 and 2 at 3.48 Å)", "Ge": "2 Sn at 2.80 Å (102° apart) and 7 Sr (1 at 3.33, 4 at 3.38 and 2 at 3.56 Å)"}, "lowest_mixture_of_other_formulas": [{"formula": "SrGe", "space_group": "Cmcm", "share_of_atoms": 0.5, "formation_energy_eV_per_atom": -0.721, "structure_is_from": "the Materials Project"}, {"formula": "SrSn", "space_group": "Cmcm", "share_of_atoms": 0.5, "formation_energy_eV_per_atom": -0.795, "structure_is_from": "the Materials Project"}], "energy_above_that_mixture_meV_per_atom": 17}, "notes_on_the_results": {"notes": ["Another structure of this formula, one from Alexandria in space group P2_1/m, lies 2 meV per atom below the crystal, which counts as a tie, and has nearly the same volume.", "No moments survive from a start with parallel spins."]}, "run_times": {"relaxation_and_ground_state": ["The learned potential PET-MAD, first guess at the structure, which DFT may not use (4 atoms): 12 s on 4 vCPUs (AMD EPYC).", "r²SCAN single point, 3 runs (4 atoms): from 9 s (240 k-points, light settings) to 13 s (240 k-points, spin-polarised, light settings) on 4 vCPUs, summing to 34 s.", "r²SCAN relaxation (4 atoms, 336 k-points, 5 steps): 21 s on 4 vCPUs (Intel Xeon).", "r²SCAN relaxation (4 atoms, 1,760 k-points, 5 steps): 20 s on 16 vCPUs (AMD EPYC).", "r²SCAN single point with band energies (4 atoms, 336 k-points, bands at 268 k-points): 24 s on 4 vCPUs (Intel Xeon).", "r²SCAN single point with density of states (4 atoms, 1,404 k-points): 12 s on 16 vCPUs (AMD EPYC).", "r²SCAN+SOC single point with density of states (4 atoms, 1,404 k-points): 42 s on 16 vCPUs (AMD EPYC).", "Together these used 26 vCPU-minutes."]}}